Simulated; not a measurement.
{"formula": "Y11Ir5O28", "space_group": "P1", "property": "Mössbauer parameters", "of": {"nucleus": "193Ir"}, "method": {"name": "r²SCAN", "program": "dft", "known_error": "These runs use the DFT code's usual PAW data, as the ground state did."}, "notes": ["The hyperfine field rests on the calculated magnetic order, leaves out its orbital and dipolar parts, which can be as large, and isn't given as a value. It has hardly been tested at this nucleus, and may be several times off.", "Spin–orbit coupling is left out, which can move the gradients at and beside Ir. In our tests it moved some heavy elements' by next to nothing, and Bi's in Bi₂Se₃ by over half.", "The gradients are those of the magnetic state, whose order, uneven filling of the orbitals or slight distortion can give a site a gradient or an asymmetry that the structure's symmetry forbids.", "The gradient at Ir depends on how its open d shell is filled, which spin–orbit coupling, left out here, can change. In our tests on four salts of Fe with nearly degenerate d orbitals, the splittings were mostly 1.6 to 3 times too large.", "Where the asymmetry is near 1, the signs and Vzz's axis say little.", "The remaining notes are on the crystal's structure and ground state.", "Without a U, r²SCAN can turn an insulating oxide or halide with moments into a metal.", "The magnetic orders were compared without spin–orbit coupling, which is strong on Ir, and can change which is lowest.", "r²SCAN can give a metal moments that are too large, or that the real one lacks, and can choose the wrong order."], "caution": "The crystal's structure or ground state is in some doubt; see the notes after the results.", "structure": {"cell": {"a": 6.387, "b": 7.31, "c": 12.707, "alpha": 106.58, "beta": 100.14, "gamma": 89.99}, "sites": [["Y", "1a", 0, 0, 0], ["Y", "1a", 0.004, 0.0183, 0.5224], ["Y", "1a", 0.0358, 0.5139, 0.033], ["Y", "1a", 0.0406, 0.503, 0.5093], ["Y", "1a", 0.2416, 0.884, 0.7654], ["Y", "1a", 0.3026, 0.3872, 0.7637], ["Y", "1a", 0.503, 0.7653, 0.0247], ["Y", "1a", 0.5197, 0.2618, 0.5149], ["Y", "1a", 0.521, 0.2606, 0.0168], ["Y", "1a", 0.74, 0.1362, 0.2707], ["Y", "1a", 0.801, 0.6356, 0.2671], ["Ir", "1a", 0.2757, 0.8843, 0.2713], ["Ir", "1a", 0.2759, 0.3864, 0.2687], ["Ir", "1a", 0.5211, 0.762, 0.5165], ["Ir", "1a", 0.7647, 0.1333, 0.7635], ["Ir", "1a", 0.7666, 0.6353, 0.762], ["O", "1a", 0.0443, 0.5864, 0.7085], ["O", "1a", 0.0491, 0.1411, 0.7217], ["O", "1a", 0.1634, 0.6153, 0.2303], ["O", "1a", 0.1811, 0.8341, 0.1081], ["O", "1a", 0.181, 0.273, 0.108], ["O", "1a", 0.225, 0.2816, 0.5741], ["O", "1a", 0.2427, 0.8009, 0.577], ["O", "1a", 0.3119, 0.9788, 0.9471], ["O", "1a", 0.3188, 0.4734, 0.9483], ["O", "1a", 0.3693, 0.5041, 0.4318], ["O", "1a", 0.3837, 0.1591, 0.3144], ["O", "1a", 0.4083, 0.9288, 0.4273], ["O", "1a", 0.483, 0.1298, 0.8025], ["O", "1a", 0.489, 0.6815, 0.8112], ["O", "1a", 0.5575, 0.8411, 0.2261], ["O", "1a", 0.5579, 0.3891, 0.2272], ["O", "1a", 0.6315, 0.5966, 0.6071], ["O", "1a", 0.6615, 0.3624, 0.7196], ["O", "1a", 0.6734, 0.0173, 0.6014], ["O", "1a", 0.7174, 0.0405, 0.0849], ["O", "1a", 0.7235, 0.5484, 0.0842], ["O", "1a", 0.7987, 0.7205, 0.4557], ["O", "1a", 0.8191, 0.2401, 0.4604], ["O", "1a", 0.8502, 0.2418, 0.9263], ["O", "1a", 0.8753, 0.9037, 0.8002], ["O", "1a", 0.8819, 0.6758, 0.9173], ["O", "1a", 0.9914, 0.3816, 0.3125], ["O", "1a", 0.9966, 0.9339, 0.3222]], "relaxed_in": "r²SCAN", "starting_structure": "a guess, made by putting other elements into another crystal's structure, and relaxing or resizing it with learned potentials"}, "values": {"sites": {"Ir1": {"isomer_shift_mm_per_s": -0.48, "quadrupole_splitting_mm_per_s": -3.76, "Vzz_1e21_V_per_m2": -21.4, "asymmetry": 0.95, "Vzz_axis": "at 89° to its shortest bond (to O)", "contact_hyperfine_field_T": null}, "Ir2": {"isomer_shift_mm_per_s": -0.32, "quadrupole_splitting_mm_per_s": -3.34, "Vzz_1e21_V_per_m2": -19.2, "asymmetry": 0.9, "Vzz_axis": "at 74° to its shortest bond (to O)", "contact_hyperfine_field_T": null}, "Ir3": {"isomer_shift_mm_per_s": -0.86, "quadrupole_splitting_mm_per_s": 4.85, "Vzz_1e21_V_per_m2": 28.1, "asymmetry": 0.87, "Vzz_axis": "towards a neighbouring O", "contact_hyperfine_field_T": null}, "Ir4": {"isomer_shift_mm_per_s": -0.17, "quadrupole_splitting_mm_per_s": -3.79, "Vzz_1e21_V_per_m2": -22.8, "asymmetry": 0.69, "Vzz_axis": "at 63° to its shortest bond (to O)", "contact_hyperfine_field_T": null}, "Ir5": {"isomer_shift_mm_per_s": -0.2, "quadrupole_splitting_mm_per_s": 4.35, "Vzz_1e21_V_per_m2": 27.4, "asymmetry": 0.43, "Vzz_axis": "at 58° to its shortest bond (to O)", "contact_hyperfine_field_T": null}}, "mean_isomer_shift_mm_per_s": -0.41}, "ground_state": {"method": "r²SCAN", "program": "dft", "energy_above_hull_meV_per_atom": 7, "magnetic_order": "ferrimagnetic", "kind_of_order_is_decided_in_this_method": false}, "notes_on_the_results": {"notes": ["The parameters are for atoms at rest. Velocities are for the γ ray of 73 keV. The splitting has the sign of eQVzz, for the ground level's tabulated quadrupole moment Q of +751 mb (Stone, IAEA, INDC(NDS)-0833, 2021). A site's number counts its element's sites in the structure's order.", "At Ir1 the calculation gives a contact hyperfine field of −46.8 T, counted as positive along the crystal's net spin moment.", "At Ir2 the calculation gives a contact hyperfine field of −58.2 T, counted as positive along the crystal's net spin moment.", "At Ir3 the calculation gives a contact hyperfine field of +32.1 T, counted as positive along the crystal's net spin moment.", "At Ir4 the calculation gives a contact hyperfine field of +59.1 T, counted as positive along the crystal's net spin moment.", "At Ir5 the calculation gives a contact hyperfine field of −51.7 T, counted as positive along the crystal's net spin moment.", "By Löwdin's projections in the DFT code, Ir3's d orbitals hold 6.95 electrons, and dxy + dx²−y² − (dxz + dyz)/2 − dz² is +0.27, with z along the axis of Vzz; Ir4's d orbitals hold 6.77 electrons, and dxy + dx²−y² − (dxz + dyz)/2 − dz² is −0.49, with z along the axis of Vzz; Ir5's d orbitals hold 6.77 electrons, and dxy + dx²−y² − (dxz + dyz)/2 − dz² is +0.41, with z along the axis of Vzz. These counts move charge from anions to cations, so they compare only between sites with like neighbours, and to about 0.03 electron. A positive imbalance makes Vzz more positive, but uneven p orbitals, which aren't counted, often outweigh it.", "The isomer shift is against Ir metal, from the density at the nucleus by a straight line that is fitted to the measured shifts of 7 sites. So few sites make the known error itself unsure, and five of them are complex ions, which we calculated in salts of our own choice.", "The remaining notes are on the crystal's structure and ground state.", "The magnetic order is undecided, since the lowest states are too close to rank with confidence.", "We don't give the band gap with spin–orbit coupling, which is in doubt."]}, "run_times": {"this_property": ["r²SCAN single point with electric field gradients (44 atoms, 192 k-points, spin-polarised): 16 min on 16 vCPUs (Intel Xeon).", "r²SCAN single point with electric field gradients on a coarser k-mesh as a check (44 atoms, 120 k-points, spin-polarised): 8.6 min on 16 vCPUs (Intel Xeon).", "r²SCAN single point (44 atoms, 192 k-points, spin-polarised): 17 min on 16 vCPUs (AMD EPYC).", "Together these used 11 vCPU-hours."]}}